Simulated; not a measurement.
{"formula": "K2LaInBr6", "space_group": "P2_1/c", "property": "orbital make-up of the electronic states", "method": {"name": "r²SCAN+rVV10, with Löwdin's projections of the states", "program": "our DFT code", "known_error": "In our tests on 61 crystals, our DFT code and VASP agreed within 0.05 eV on a centre and 1 point on a share nine times in ten, but another choice of orbitals often changes a share by 10 to 60% of itself, and typically moves a centre by 0.1 eV, or by 0.3 for an early metal's d and 0.7 for a metal's p."}, "notes": ["Our DFT code projects the states on free atoms' orbitals, made orthogonal by Löwdin's method, and our own script averages over energy, so counts and shares are approximate.", "A shell's centre is the mean energy of the middle 80% of its filled states, over all its element's atoms, and its marks are the means around their 10% and 90% points. Its count includes its share of the bonds, so a formally empty shell has one too.", "Energies are from the valence-band top, and states are counted down to −12 eV, or −17 for K 3p, La 5d, In 5s, In 5p and Br 4p. A shell may have gaps between its marks, so its centre is a mean and needn't be a level. Weight in a distant band can pull a mark far out, and the centre too.", "The shares of the highest filled and the lowest empty state are means over any states that are degenerate with them. Those within 0.3 eV can differ, since a flatter band nearby can outweigh that state.", "The rest of the states lies in shells that aren't named, such as most elements' outer s, or in no orbital, as between the atoms. Most metals' empty p shells aren't projected on, so their neighbours' counts and shares take in part of that weight.", "The d shell of La is wide enough to take in part of the neighbours' states, so its weight in the filled states can be too high.", "The f shell of La is empty in the free atom, so its count is mixed in from other states, and its weight in the filled states depends much on the projection.", "r²SCAN puts the empty f levels of La too low, so their share of the lowest empty states can be too high.", "These states are calculated without spin–orbit coupling, which would split Br 4p and In 5p.", "The remaining notes are on the crystal's structure and ground state.", "The gap of a halide in r²SCAN+rVV10 is typically 25 to 35% too narrow, by our tests."], "structure": {"cell": {"a": 7.638, "b": 8.539, "c": 12.956, "beta": 121.35}, "sites": [["K", "4e", 0.3034, 0.0984, 0.7591], ["La", "2a", 0, 0, 0], ["In", "2d", 0.5, 0, 0.5], ["Br", "4e", 0.0846, 0.0664, 0.2439], ["Br", "4e", 0.2361, 0.7062, 0.0812], ["Br", "4e", 0.3756, 0.1696, 0.0601]], "relaxed_in": "r²SCAN+rVV10", "starting_structure": "a calculated one from the Alexandria database"}, "values": {"filled_shells": {"K 3p": {"electrons_per_atom": 6.0, "centre_eV": -13.06, "lower_mark_eV": -13.2, "upper_mark_eV": -13.0}, "La 5d": {"electrons_per_atom": 1.6, "centre_eV": null, "lower_mark_eV": null, "upper_mark_eV": -1.8}, "La 4f": {"electrons_per_atom": 0.2, "centre_eV": -1.87, "lower_mark_eV": -2.5, "upper_mark_eV": -0.7}, "In 5s": {"electrons_per_atom": 1.9, "centre_eV": -2.21, "lower_mark_eV": -4.3, "upper_mark_eV": -0.1}, "In 5p": {"electrons_per_atom": 0.9, "centre_eV": null, "lower_mark_eV": null, "upper_mark_eV": -2.1}, "Br 4p": {"electrons_per_atom": 5.5, "centre_eV": -2.24, "lower_mark_eV": -3.2, "upper_mark_eV": -1.6}}, "shares_within_0.3_eV_of_the_valence_band_top_percent": {"Br 4p": 46, "In 5s": 46, "La 5d": 3, "La 4f": 1, "the rest": 4}, "shares_within_0.3_eV_of_the_conduction_band_bottom_percent": {"La 4f": 94, "In 5p": 2, "La 5d": 1, "Br 4p": 1, "the rest": 2}, "shares_of_the_highest_filled_state_percent": {"Br 4p": 49, "In 5s": 46, "La 4f": 3, "the rest": 3}, "shares_of_the_lowest_empty_state_percent": {"La 4f": 94, "In 5p": 4, "the rest": 2}}, "ground_state": {"method": "r²SCAN+rVV10", "program": "our DFT code", "energy_above_hull_meV_per_atom": 67, "magnetic_order": "none"}, "notes_on_the_results": {"notes": ["Part of La 5d lies far down, among the s bands, which pull its lower mark down to −13.8 eV, and can pull its centre too, which comes out at −3.79 eV, so neither is given as a value.", "Part of In 5p lies far down, among the s bands, which pull its lower mark down to −14.4 eV, and can pull its centre too, which comes out at −4.58 eV, so neither is given as a value.", "The highest energy at which K 3p holds most of the states is −12.93 eV, and the next band begins 8.50 eV above that."]}, "run_times": {"this_property": ["Our DFT code, r²SCAN+rVV10 single point with density of states (20 atoms, 36 k-points, 280-point k-mesh for the density of states): 78 s on 16 vCPUs (Intel Xeon)."]}}